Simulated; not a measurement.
{"series": "Ions by the loss of CO from Ru(CO)2L (L neutral), in the gas", "what_changes": "the ligand L", "about": "These values are gathered from the members' own records, and the series may have further members that aren't given here. A pair of members is compared in the methods that have both. The methods disagree on it if two put it in opposite orders, each by more than any stated margin, and it's otherwise too close to tell if one is within that margin. Signs are counted likewise. A percentage is null where the mean size is within the margin. Agreement between methods doesn't show that they're right.", "quantities": [{"quantity": "the threshold at 0 K of dissociative ionisation, in eV", "methods_and_checks": ["A threshold is the least energy that an electron has to bring for the parts at rest, with no barrier or resonance calculated, and a negative one means that the step gives out energy. Single points in PySCF, in a triple-zeta basis with diffuse functions (quadruple zeta for CCSD(T)), on ωB97X-D3(BJ) structures, with a shared spin–orbit shift and, unless the value is vertical, zero-point energy. A member may never have been made. Each ion has the lowest form that any start reached. Other isomers weren't searched for, and may lie lower. The check that follows covers only the members that are marked as within it. On 16 measured thresholds of dissociative ionisation (of halomethanes, three hydrides and three carbonyls), ωB97M-V is off by a mean of 0.25 eV (2.1%), which passes the limit of 3% that was set beforehand, as do its trends."], "members": [{"member": "e⁻ + Ru(cod)(CO)2 → Ru(cod)(CO)⁺ + CO + 2 e⁻ (L = cod, 1,5-cyclooctadiene)", "note": "ωB97M-V lies 0.30 eV outside the other functionals' range for this value, so the main value is unsure. In smaller compounds of transition metals where it did so, CCSD(T) usually lay towards the others.", "ωB97M-V": 7.78, "PBE0-D3(BJ)": 8.08, "r²SCAN-D4": 8.37, "B2GP-PLYP-D3(BJ)": 8.49}, {"member": "e⁻ + Ru(chd)(CO)2 → Ru(chd)(CO)⁺ + CO + 2 e⁻ (L = chd, 1,3-cyclohexadiene)", "note": "ωB97M-V lies 0.34 eV outside the other functionals' range for this value, so the main value is unsure. In smaller compounds of transition metals where it did so, CCSD(T) usually lay towards the others.", "ωB97M-V": 8.34, "PBE0-D3(BJ)": 8.67, "r²SCAN-D4": 8.92, "B2GP-PLYP-D3(BJ)": 8.98}, {"member": "e⁻ + Ru(C4H6)(CO)2 → Ru(C4H6)(CO)⁺ + CO + 2 e⁻ (L = C4H6, butadiene)", "note": "ωB97M-V lies 0.36 eV outside the other functionals' range for this value, so the main value is unsure. In smaller compounds of transition metals where it did so, CCSD(T) usually lay towards the others.", "ωB97M-V": 8.65, "PBE0-D3(BJ)": 9.01, "r²SCAN-D4": 9.28, "B2GP-PLYP-D3(BJ)": 9.27}, {"member": "e⁻ + Ru(dmbd)(CO)2 → Ru(dmbd)(CO)⁺ + CO + 2 e⁻ (L = dmbd, 2,3-dimethylbutadiene)", "note": "ωB97M-V lies 0.32 eV outside the other functionals' range for this value, so the main value is unsure. In smaller compounds of transition metals where it did so, CCSD(T) usually lay towards the others.", "ωB97M-V": 8.37, "PBE0-D3(BJ)": 8.7, "r²SCAN-D4": 8.94, "B2GP-PLYP-D3(BJ)": 8.97}, {"member": "e⁻ + Ru(C2H4)(CO)2 → Ru(C2H4)(CO)⁺ + CO + 2 e⁻ (L = C2H4, ethylene)", "note": "ωB97M-V is 0.40 eV from CCSD(T) for this value, so the main value is unsure.", "ωB97M-V": 8.52, "PBE0-D3(BJ)": 8.95, "r²SCAN-D4": 9.18, "B2GP-PLYP-D3(BJ)": 9.25, "CCSD(T)": 8.92}, {"member": "e⁻ + Ru(CO)3 → Ru(CO)2⁺ + CO + 2 e⁻ (L = CO, carbonyl)", "note": "ωB97M-V is 0.46 eV from CCSD(T) for this value, so the main value is unsure. CCSD(T) is unsure, since its triples move it by 0.61 eV for this value.", "ωB97M-V": 8.74, "PBE0-D3(BJ)": 9.23, "r²SCAN-D4": 9.51, "B2GP-PLYP-D3(BJ)": 9.56, "CCSD(T)": 9.2}, {"member": "e⁻ + Ru(CO)2(N2) → Ru(CO)(N2)⁺ + CO + 2 e⁻ (L = N2, dinitrogen)", "note": "ωB97M-V is 0.46 eV from CCSD(T) for this value, so the main value is unsure. CCSD(T) is unsure, since its triples move it by 0.90 eV for this value.", "ωB97M-V": 8.79, "PBE0-D3(BJ)": 9.33, "r²SCAN-D4": 9.77, "B2GP-PLYP-D3(BJ)": 9.67, "CCSD(T)": 9.26}, {"member": "e⁻ + Ru(CO)2(CNMe) → Ru(CO)(CNMe)⁺ + CO + 2 e⁻ (L = CNMe, methyl isocyanide)", "note": "ωB97M-V is 0.50 eV from CCSD(T) for this value, so the main value is unsure.", "ωB97M-V": 7.87, "PBE0-D3(BJ)": 8.31, "r²SCAN-D4": 8.56, "B2GP-PLYP-D3(BJ)": 8.69, "CCSD(T)": 8.37}, {"member": "e⁻ + Ru(CO)2(PF3) → Ru(CO)(PF3)⁺ + CO + 2 e⁻ (L = PF3, trifluorophosphine)", "note": "ωB97M-V lies 0.39 eV outside the other functionals' range for this value, so the main value is unsure. In smaller compounds of transition metals where it did so, CCSD(T) usually lay towards the others.", "ωB97M-V": 8.71, "PBE0-D3(BJ)": 9.1, "r²SCAN-D4": 9.32, "B2GP-PLYP-D3(BJ)": 9.43}, {"member": "e⁻ + Ru(CO)2(PH3) → Ru(CO)(PH3)⁺ + CO + 2 e⁻ (L = PH3, phosphine)", "note": "ωB97M-V is 0.47 eV from CCSD(T) for this value, so the main value is unsure.", "ωB97M-V": 8.14, "PBE0-D3(BJ)": 8.55, "r²SCAN-D4": 8.76, "B2GP-PLYP-D3(BJ)": 8.9, "CCSD(T)": 8.62}, {"member": "e⁻ + Ru(CO)2(PMe3) → Ru(CO)(PMe3)⁺ + CO + 2 e⁻ (L = PMe3, trimethylphosphine)", "note": "ωB97M-V lies 0.34 eV outside the other functionals' range for this value, so the main value is unsure. In smaller compounds of transition metals where it did so, CCSD(T) usually lay towards the others.", "ωB97M-V": 7.48, "PBE0-D3(BJ)": 7.81, "r²SCAN-D4": 8.0, "B2GP-PLYP-D3(BJ)": 8.2}, {"member": "e⁻ + Ru(CO)2(NH3) → Ru(CO)(NH3)⁺ + CO + 2 e⁻ (L = NH3, ammine)", "note": "ωB97M-V is 0.53 eV from CCSD(T) for this value, so the main value is unsure. CCSD(T) is unsure, since its triples move it by 0.90 eV for this value. Its own record has more doubts.", "ωB97M-V": 8.2, "PBE0-D3(BJ)": 8.65, "r²SCAN-D4": 9.06, "B2GP-PLYP-D3(BJ)": 9.11, "CCSD(T)": 8.73}, {"member": "e⁻ + Ru(CO)2(tBu-dad) → Ru(CO)(tBu-dad)⁺ (rearranged) + CO + 2 e⁻ (L = tBu-dad, 1,4-di-tert-butyl-1,4-diazabutadiene)", "note": "Ru(CO)(tBu-dad)⁺ has 1 new Ru–H contact at a bonding distance (2.01 Å). So this value isn't comparable with an intact ion's. ωB97M-V lies 0.45 eV outside the other functionals' range for this value, so the main value is unsure. In smaller compounds of transition metals where it did so, CCSD(T) usually lay towards the others. The singlet of Ru(CO)2(tBu-dad) lies too close to its triplet to be sure of its spin.", "ωB97M-V": 7.55, "PBE0-D3(BJ)": 8.02, "r²SCAN-D4": 8.23, "B2GP-PLYP-D3(BJ)": 8.01}], "agreement": {"margin": 0.05, "all methods": {"on_each_member's_sign": {"agree": 13, "disagree": 0}, "on_each_pair's_order": {"agree": 70, "disagree": 3, "too_close_to_tell": 5}}, "PBE0-D3(BJ) against ωB97M-V": {"on_each_member's_sign": {"agree": 13, "disagree": 0}, "on_each_pair's_order": {"agree": 73, "disagree": 0, "too_close_to_tell": 5}, "mean_difference": 0.405, "mean_absolute_difference_as_percent_of_the_mean_size": 4.9, "mean_absolute_difference_in_changes_between_members_as_percent_of_their_mean_size": 16.2}, "r²SCAN-D4 against ωB97M-V": {"on_each_member's_sign": {"agree": 13, "disagree": 0}, "on_each_pair's_order": {"agree": 72, "disagree": 2, "too_close_to_tell": 4}, "mean_difference": 0.674, "mean_absolute_difference_as_percent_of_the_mean_size": 8.2, "mean_absolute_difference_in_changes_between_members_as_percent_of_their_mean_size": 26.2}, "B2GP-PLYP-D3(BJ) against ωB97M-V": {"on_each_member's_sign": {"agree": 13, "disagree": 0}, "on_each_pair's_order": {"agree": 71, "disagree": 3, "too_close_to_tell": 4}, "mean_difference": 0.722, "mean_absolute_difference_as_percent_of_the_mean_size": 8.8, "mean_absolute_difference_in_changes_between_members_as_percent_of_their_mean_size": 26.7}, "CCSD(T) against ωB97M-V": {"on_each_member's_sign": {"agree": 6, "disagree": 0}, "on_each_pair's_order": {"agree": 14, "disagree": 0, "too_close_to_tell": 1}, "mean_difference": 0.473, "mean_absolute_difference_as_percent_of_the_mean_size": 5.7, "mean_absolute_difference_in_changes_between_members_as_percent_of_their_mean_size": 11.6}}}, {"quantity": "the threshold at 0 K of dissociative attachment, with the electron on what remains, in eV"}]}